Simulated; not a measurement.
{"formula": "MoO2F", "space_group": "Cm", "property": "relaxed structure and formation energy", "method": {"name": "r²SCAN+U (U = 2.7 eV on Mo)", "program": "dft", "known_error": "On oxides and halides with a U in our tests, it missed measured formation enthalpies by 0.03 eV per atom and volumes by 1% on average. Its competing phases and elements may have used any of our builds. Put on one zero, their energies agreed within 0.13 meV per atom in nine of ten, but about one magnetic run in fifty ended in another state."}, "notes": ["The energies of the metals with a U, and of O₂, F₂ and Cl₂, each have a shift that is fitted to measured formation enthalpies.", "In our tests on fluorides of Cr and Co, the method favoured the metal's higher valence by about 0.2 eV per metal atom, which bears on the energy above the hull.", "The states at the Fermi level are averaged over about 0.1 eV.", "A label such as Mo1 counts that element's sites, in the structure's order.", "The formation energy is relative to Mo's fitted energy, O₂'s fitted energy and F₂'s fitted energy.", "r²SCAN+U can choose the wrong magnetic order, or give one to a crystal that really has none.", "With a U, an order of the d orbitals can distort a crystal far more than it really does."], "caution": "Some of these results are doubtful; see the notes after them.", "values": {"formation_energy_eV_per_atom": -2.201, "energy_above_hull_meV_per_atom": 3, "band_gap_eV": 0.0, "states_at_fermi_level_per_eV_per_atom": 0.12, "unenhanced_sommerfeld_coefficient_mJ_per_K2_per_mol_of_atoms": 0.29, "density_g_per_cm3": 4.2, "volume_Å3_per_atom": 14.52, "magnetic_order": "antiferromagnetic", "kind_of_order_is_decided_in_this_method": true, "net_moment_μB_per_formula_unit": 0.0, "dimensions_of_bonding": 3, "is_polar": true, "nearest_neighbours_Å": {"Mo–O": 1.79, "Mo–F": 2.07}, "neighbours": {"Mo1": "4 O (2 at 1.88 and 2 at 1.93 Å) and 2 F at 2.07 and 2.08 Å [MoO₄F₂ octahedron, angles 87 to 94°]", "Mo2": "4 O (2 at 1.79 and 2 at 1.89 Å) and 2 F at 2.09 and 2.10 Å [MoO₄F₂ octahedron, uneven bonds, angles 80 to 100°]", "O1, O2 and O3": "2 Mo at 1.79 to 1.93 Å (173 to 180° apart)", "F1 and F2": "2 Mo at 2.07 to 2.10 Å (172 to 180° apart)"}, "shortest_distances_of_other_pairs_Å": {"Mo–Mo": 3.71}, "lowest_mixture_of_other_formulas": [{"formula": "Mo4O7F5", "space_group": "P1", "share_of_atoms": 0.762, "formation_energy_eV_per_atom": -2.279, "structure_is_by_analogy": true}, {"formula": "Mo9O26", "space_group": "P2/c", "share_of_atoms": 0.208, "formation_energy_eV_per_atom": -1.916, "structure_is_from": "the Materials Project"}, {"formula": "MoO2F2", "space_group": "Cmcm", "share_of_atoms": 0.03, "formation_energy_eV_per_atom": -2.276, "structure_is_from": "Alexandria"}], "energy_above_that_mixture_meV_per_atom": 3}, "structure": {"cell": {"a": 7.854, "b": 7.507, "c": 5.557, "beta": 134.85}, "sites": [["Mo", "2a", 0, 0, 0], ["Mo", "2a", 0.4994, 0, 0.9425], ["O", "2a", 0.2462, 0, 0.4909], ["O", "2a", 0.7399, 0, 0.9691], ["O", "4b", 0.4997, 0.25, 0.9775], ["F", "2a", 0.2679, 0, 0.0083], ["F", "2a", 0.7511, 0, 0.4737]], "relaxed_in": "r²SCAN+U (U = 2.7 eV on Mo)", "before_relaxation": {"source": "a calculated one from the Alexandria database", "space_group": "Ima2", "cell": {"a": 7.642, "b": 5.616, "c": 5.689}, "sites": [["Mo", "4b", 0.25, 0.0291, 0], ["O", "4a", 0, 0, 0.0011], ["O", "4b", 0.25, 0.2439, 0.7453], ["F", "4b", 0.25, 0.7427, 0.7586]]}}, "notes_on_the_results": {"notes": ["A learned potential took the relaxation's first steps, and DFT finished it. Its relaxation looked for no distortion of lower symmetry, except any that an order of spins or orbitals brings. A separate calculation of its harmonic phonons, in the same method, gave an imaginary mode. That may mean that the crystal would distort at 0 K, but in a metal or a magnet it can also be only an error of that calculation. These values are for the structure as given.", "The hull is built from a list of measured and predicted phases of these elements, in the same method. Most of those were relaxed by a learned potential and then loosely by DFT, which in a few left the potential's cell as it was. Where a further search of such a phase's structure and magnetic order ended lower and lowers the hull, that result counts.", "The crystal's relaxation began in space group Ima2 with 8 atoms in the primitive cell, and didn't keep that symmetry.", "Through its 4 O and 2 F, each Mo shares corners with 6 Mo (Mo–O/F–Mo 172 to 180°).", "Another structure of this formula, one built by analogy in space group Imm2, is level with the crystal, and has nearly the same volume.", "Against the structure on which the magnetic orders were first compared, the lowest one's relaxation shifts atoms by up to 0.11 Å.", "Occupations of the d shells' natural orbitals, out of 1 for each spin, with U = 2.7 eV on Mo: Mo2, majority 0.55, 0.50, 0.41, 0.37, 0.35 and minority 0.37, 0.36, 0.35, 0.34, 0.28; Mo1, majority 0.91, 0.61, 0.51, 0.36, 0.30 and minority 0.34, 0.28, 0.26, 0.22, 0.16.", "The electrons with a U may settle in several states, and this is the lowest that a search found in this cell. The orbitals with a U have less symmetry than the starting structure, and the atoms were free to follow.", "Its electrons could fill whole bands, but these overlap the next by at least 1.53 eV.", "The crystal comes out as a metal with its U, which suits insulators: a U favours moments, and an order of charges or orbitals that would open a gap can be missed."]}, "run_times": {"relaxation_and_ground_state": ["The learned potential PET-MAD, first guess at the structure, which DFT may not use (8 atoms): 13 s on 4 vCPUs (AMD EPYC).", "r²SCAN+U single point, 24 runs: from 8 s (8 atoms, 6×6×6 k-mesh, light settings) to 38 s (8 atoms, 6×6×6 k-mesh, spin-polarised, light settings) on 4 vCPUs (AMD EPYC), summing to 6.6 min.", "r²SCAN+U single point, 19 runs (spin-polarised): from 8 s (16 atoms, 108 k-points, light settings) to 49 s (16 atoms, 500 k-points) on 16 vCPUs (AMD EPYC), summing to 5.6 min.", "r²SCAN+U search for the lowest filling of the orbitals, 3 runs (spin-polarised, light settings): from 11 s (16 atoms, 16 k-points) to 60 s (8 atoms, 3×3×3 k-mesh) on 4 vCPUs (AMD EPYC), summing to 1.7 min.", "r²SCAN+U relaxation, 13 runs: from 12 s (8 atoms, 7×7×7 k-mesh, 8 steps) to 1.8 min (16 atoms, 432 k-points, spin-polarised, 3 steps) on 16 vCPUs (AMD EPYC), summing to 13 min.", "r²SCAN+U single point (8 atoms, 6×6×6 k-mesh, spin-polarised, light settings): 73 s on 4 vCPUs (AMD EPYC).", "r²SCAN+U single point with band energies (16 atoms, 500 k-points, bands at 242 k-points, spin-polarised): 62 s on 16 vCPUs (AMD EPYC).", "Together these used 5.8 vCPU-hours."]}}